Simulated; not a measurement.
{"formula": "C28H34CoN4O12", "space_group": "P-1", "property": "relaxed structure and formation energy", "method": {"name": "r²SCAN+rVV10", "program": "dft", "known_error": "On molecular and organic crystals with hydrogen in our tests, none with a Hubbard U, it put 14 formation energies 0.1 eV per atom below their measured enthalpies, and made volumes 5% too small, on average. Its competing phases and elements may have used any of our builds. Put on one zero, their energies agreed within 0.13 meV per atom in nine of ten, but about one magnetic run in fifty ended in another state."}, "notes": ["The hull is built from a list of measured and predicted phases of these elements, in the same method. Most of those were relaxed by a learned potential and then loosely by DFT, which in a few left the potential's cell as it was.", "In our tests the cohesive energies of 22 transition metals missed by 0.4 eV per atom on average, and a compound carries its elements' errors in proportion.", "The formation energy leaves out zero-point energy, which matters with so much hydrogen, and in our tests those of compounds rich in N–H bonds lay 0.06 to 0.19 eV per atom below their measured enthalpies.", "The cohesive energy is relative to free atoms, and not to free molecules.", "An organic compound can lie far above the hull and still keep, since its bonds change only over high barriers.", "The groups are judged by their atoms' distances, and leave out bonds to metals.", "A label such as N1 counts that element's sites, in the structure's order.", "The formation energy is relative to N₂ molecules, H₂ molecules, ferromagnetic fcc Co (lower in r²SCAN+rVV10 than its usual form), graphite and O₂ molecules.", "Our list of phases has no other structure of this formula, so none was compared.", "Without a U, the gap in r²SCAN+rVV10 of a compound with moments on an open d shell can be several times too narrow.", "r²SCAN+rVV10 can choose the wrong magnetic order, or give one to a crystal that really has none."], "caution": "Some of these results are doubtful; see the notes after them.", "values": {"formation_energy_eV_per_atom": -0.394, "energy_above_hull_meV_per_atom": 162, "cohesive_energy_eV_per_atom": 4.87, "band_gap_eV": 1.71, "gap_is_direct": false, "least_direct_gap_eV": 1.72, "density_g_per_cm3": 1.58, "volume_Å3_per_atom": 9.04, "magnetic_order": "ferromagnetic", "kind_of_order_is_decided_in_this_method": false, "net_moment_μB_per_formula_unit": 3.0, "covalent_groups_of_non_metals_per_formula_unit": {"C6H6N2O": 2, "H2O": 4, "C8H7O3": 2}, "dimensions_of_bonding": 0, "is_polar": false, "nearest_neighbours_Å": {"H–O": 0.97, "N–H": 1.01, "H–C": 1.08, "C–O": 1.24, "N–C": 1.33, "C–C": 1.38, "Co–O": 2.07}, "neighbours": {"N1": "2 H at 1.01 and 1.03 Å (118° apart) and 1 C at 1.33 Å", "N2": "2 C at 1.34 Å (118° apart) and 1 Co at 2.13 Å", "H1, H6, H9, H10, H11, H12, H13, H14, H15, H16 and H17": "1 C at 1.08 to 1.10 Å", "H2": "1 N at 1.03 Å, facing 1 O at 1.78 Å (N–H···O 170°)", "H3": "1 N at 1.01 Å", "H4 and H5": "1 O at 0.97 to 0.98 Å, facing 1 O at 1.78 to 1.88 Å (O–H···O 169 to 173°)", "H7 and H8": "1 O at 0.99 Å, facing 1 O at 1.67 to 1.71 Å (O–H···O 161 to 165°)", "Co": "4 O (2 at 2.07 and 2 at 2.09 Å) and 2 N at 2.13 Å [CoO₄N₂ octahedron, angles 86 to 94°]", "C1 and C8": "1 H at 1.08 Å, 1 N at 1.34 Å and 1 C at 1.38 to 1.39 Å (N–C–C 123°)", "C2": "2 O at 1.27 Å (123° apart) and 1 C at 1.49 Å", "C3": "1 O at 1.24 Å, 1 N at 1.33 Å and 1 C at 1.49 Å", "C4, C7, C9, C10, C12 and C13": "1 H at 1.08 Å and 2 C at 1.38 to 1.40 Å (C–C–C 119 to 121°)", "C5 and C6": "3 C at 1.39 to 1.49 Å", "C11": "1 O at 1.34 Å and 2 C at 1.40 Å", "C14": "3 H (2 at 1.09 and 1 at 1.10 Å) and 1 O at 1.43 Å", "O1 and O5": "1 C at 1.24 to 1.27 Å", "O2": "2 H at 0.97 and 0.98 Å (104° apart)", "O3": "2 H at 0.99 Å (110° apart) and 1 Co at 2.07 Å", "O4": "1 C at 1.27 Å and 1 Co at 2.09 Å (C–O–Co 129°)", "O6": "2 C at 1.34 and 1.43 Å (118° apart)"}, "lowest_mixture_of_other_formulas": [{"formula": "C", "share_of_atoms": 0.348}, {"formula": "H2O", "space_group": "R-3", "share_of_atoms": 0.266, "formation_energy_eV_per_atom": -1.067, "structure_is_from": "the Materials Project"}, {"formula": "NH3·H2O", "space_group": "Pbca", "share_of_atoms": 0.266, "formation_energy_eV_per_atom": -0.675}, {"formula": "(NH4)2CO3·H2O", "space_group": "Pnma", "share_of_atoms": 0.108, "formation_energy_eV_per_atom": -0.855, "structure_is_from": "OQMD"}, {"formula": "Co", "share_of_atoms": 0.013}], "energy_above_that_mixture_meV_per_atom": 162}, "structure": {"cell": {"a": 8.022, "b": 9.618, "c": 9.839, "alpha": 99.92, "beta": 92.05, "gamma": 106.54}, "sites": [["N", "2i", -0.0018, 0.4072, 0.7742], ["N", "2i", 0.1473, 0.8468, -0.0002], ["H", "2i", 0.0383, 0.3341, 0.1102], ["H", "2i", 0.0418, 0.7004, 0.2792], ["H", "2i", 0.0708, 0.5248, 0.2462], ["H", "2i", 0.0584, 0.864, 0.4855], ["H", "2i", 0.0944, 0.9628, 0.3761], ["H", "2i", 0.0852, 0.3674, 0.5219], ["H", "2i", 0.1063, 0.0214, 0.7672], ["H", "2i", 0.1758, 0.1902, 0.8511], ["H", "2i", 0.2337, 0.6282, 0.6184], ["H", "2i", 0.3245, 0.8811, 0.6178], ["H", "2i", 0.3449, 0.0167, 0.113], ["H", "2i", 0.3886, 0.3895, 0.1736], ["H", "2i", 0.4527, 0.6012, 0.003], ["H", "2i", 0.4476, 0.134, 0.8786], ["H", "2i", 0.45, 0.0151, 0.3592], ["H", "2i", 0.4511, 0.3484, 0.7259], ["H", "2i", 0.4785, 0.8186, 0.709], ["Co", "1a", 0, 0, 0], ["C", "2i", 0.0956, 0.7056, 0.935], ["C", "2i", 0.1337, 0.2032, 0.2804], ["C", "2i", 0.1451, 0.456, 0.8585], ["C", "2i", 0.186, 0.4293, 0.4669], ["C", "2i", 0.2025, 0.6138, 0.9304], ["C", "2i", 0.2274, 0.3598, 0.3417], ["C", "2i", 0.2701, 0.5769, 0.5218], ["C", "2i", 0.3091, 0.9014, 0.0638], ["C", "2i", 0.3578, 0.4427, 0.2716], ["C", "2i", 0.3686, 0.6711, 1.0008], ["C", "2i", 0.4021, 0.6571, 0.4519], ["C", "2i", 0.4228, 0.8172, 0.0682], ["C", "2i", 0.4449, 0.5886, 0.326], ["C", "2i", 0.4582, 0.8745, 0.6244], ["O", "2i", 0.0233, 0.1268, 0.3487], ["O", "2i", 0.1103, 0.8722, 0.3976], ["O", "2i", 0.1619, 0.0858, 0.856], ["O", "2i", 0.166, 0.1536, 0.1596], ["O", "2i", 0.2351, 0.3749, 0.8808], ["O", "2i", 0.4956, 0.7991, 0.4966]], "relaxed_in": "r²SCAN+rVV10", "before_relaxation": {"source": "a measured one from the Crystallography Open Database", "space_group": "P-1", "cell": {"a": 8.157, "b": 9.75, "c": 10.07, "alpha": 101.15, "beta": 91.8, "gamma": 106.04}, "sites": [["N", "2i", 0.0047, 0.4109, 0.7758], ["N", "2i", 0.1508, 0.8483, 0.0011], ["H", "2i", 0.0126, 0.3314, 0.1077], ["H", "2i", 0.028, 0.68, 0.2689], ["H", "2i", 0.05, 0.53, 0.2387], ["H", "2i", 0.06, 0.863, 0.474], ["H", "2i", 0.091, 0.944, 0.38], ["H", "2i", 0.105, 0.3748, 0.5127], ["H", "2i", 0.118, 0.034, 0.786], ["H", "2i", 0.18, 0.174, 0.855], ["H", "2i", 0.2457, 0.6207, 0.6034], ["H", "2i", 0.3352, 0.8703, 0.6139], ["H", "2i", 0.3478, 0.0009, 0.1087], ["H", "2i", 0.3764, 0.3923, 0.1834], ["H", "2i", 0.4412, 0.6112, 0.0002], ["H", "2i", 0.4679, 0.1423, 0.886], ["H", "2i", 0.4704, 0.029, 0.3619], ["H", "2i", 0.4771, 0.365, 0.7245], ["H", "2i", 0.477, 0.8219, 0.6917], ["Co", "1a", 0, 0, 0], ["C", "2i", 0.1, 0.7074, 0.9366], ["C", "2i", 0.1316, 0.2018, 0.2778], ["C", "2i", 0.1473, 0.4577, 0.8598], ["C", "2i", 0.1891, 0.4278, 0.464], ["C", "2i", 0.2044, 0.6154, 0.9316], ["C", "2i", 0.2259, 0.3579, 0.3391], ["C", "2i", 0.2735, 0.5741, 0.5188], ["C", "2i", 0.3098, 0.901, 0.064], ["C", "2i", 0.3508, 0.438, 0.2692], ["C", "2i", 0.3676, 0.6715, 0.9997], ["C", "2i", 0.3986, 0.6513, 0.4486], ["C", "2i", 0.4212, 0.8167, 0.0669], ["C", "2i", 0.4372, 0.5825, 0.3234], ["C", "2i", 0.4554, 0.8702, 0.619], ["O", "2i", 0.0262, 0.1286, 0.3452], ["O", "2i", 0.1007, 0.8691, 0.3987], ["O", "2i", 0.161, 0.0858, 0.8596], ["O", "2i", 0.1613, 0.1527, 0.1576], ["O", "2i", 0.2338, 0.377, 0.882], ["O", "2i", 0.4908, 0.7936, 0.4924]]}}, "measured": ["Measured at 100 K: a = 8.157 Å, b = 9.750 Å, c = 10.070 Å, α = 101.15°, β = 91.80° and γ = 106.04° (Acta Crystallographica E, 2010; COD 2226831). The relaxed volume is 5.1% smaller. In the measured cell, the relaxed fractional coordinates put every atom but H within 0.08 Å of its measured place, and every H within 0.24 Å. A measured place of H is often rough, above all where it was found with X-rays, which hardly see H and put it too near the atom that it is bonded to."], "notes_on_the_results": {"notes": ["DFT reaches this structure both by itself and after a learned potential has taken the relaxation's first steps. No distortion of lower symmetry was looked for, except any that an order of spins or orbitals brings, so the crystal may be unstable against one.", "Another state ties with parallel spins, which are shown by convention.", "Its volume ends 5% smaller than in the measured structure from which it began. The calculation leaves out thermal and zero-point expansion.", "The strongest bonds, judged by their lengths, form separate CoC₂₈O₁₀N₄H₃₀ and H₂O groups, and the shortest contact between those is H–O at 1.67 Å. That joins two of one kind of part, and not parts of different kinds. Between atoms other than H it is O–O at 2.64 Å.", "The magnetic order is undecided, since the lowest states are too close to rank with confidence. The spins lie 8.0 Å or more apart and hardly couple, so they would be paramagnetic at all but the lowest temperatures.", "The band gap is indirect, from the zone-boundary point k = (0.5, −0.5, 0.5) to the zone-boundary point k = (0, 0, 0.5). Both edges of the gap belong to the minority spin. The least direct gap within one spin lies at Γ. Here k is in the reciprocal axes of the conventional cell."]}, "run_times": {"relaxation_and_ground_state": ["The learned potential PET-OMat, first guess at the structure, which DFT may not use (79 atoms): 21 s on 4 vCPUs (Intel Xeon).", "r²SCAN+rVV10 single point, 19 runs: from 12 s (79 atoms, 18 k-points, light settings) to 2.5 min (79 atoms, 64 k-points, spin-polarised) on 16 vCPUs (Intel Xeon), summing to 16 min.", "r²SCAN+rVV10 relaxation, 8 runs (spin-polarised): from 73 s (79 atoms, 18 k-points, 2 steps) to 3.0 min (79 atoms, 18 k-points, 15 steps) on 16 vCPUs (Intel Xeon), summing to 17 min.", "r²SCAN+rVV10 single point with band energies, 2 runs (79 atoms, 64 k-points, spin-polarised): 5.7 min (bands at 69 k-points) and 6.6 min (bands at 62 k-points) on 16 vCPUs (Intel Xeon).", "Together these used 12 vCPU-hours."]}}